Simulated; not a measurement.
{"formula": "C2H6NI2", "space_group": "P-1", "property": "orbital make-up of the electronic states", "method": {"name": "r²SCAN+rVV10, with Löwdin's projections of the states", "program": "our DFT code", "known_error": "In our tests on 61 crystals, our DFT code and VASP agreed within 0.05 eV on a centre and 1 point on a share nine times in ten, but another choice of orbitals often changes a share by 10 to 60% of itself, and typically moves a centre by 0.1 eV, or by 0.3 for an early metal's d and 0.7 for a metal's p."}, "notes": ["Our DFT code projects the states on free atoms' orbitals, made orthogonal by Löwdin's method, and our own script averages over energy, so counts and shares are approximate.", "A shell's centre is the mean energy of the middle 80% of its filled states, over all its element's atoms, and its marks are the means around their 10% and 90% points. Its count includes its share of the bonds, so a formally empty shell has one too.", "Energies are from the valence-band top, and states are counted down to −12 eV. A shell may have gaps between its marks, so its centre is a mean and needn't be a level. Weight in a distant band can pull a mark far out, and the centre too.", "The shares of the highest filled and the lowest empty state are means over any states that are degenerate with them. Those within 0.3 eV can differ, since a flatter band nearby can outweigh that state.", "The rest of the states lies in shells that aren't named, such as most elements' outer s, or in no orbital, as between the atoms.", "These states are calculated without spin–orbit coupling, which would split I 5p.", "The remaining notes are on the crystal's structure and ground state.", "With spin–orbit coupling a gap in r²SCAN+rVV10 is usually too narrow, so it needn't be nearer the real one than the gap without."], "caution": "Some of these results are doubtful; see the notes after them.", "structure": {"cell": {"a": 6.517, "b": 7.391, "c": 8.082, "alpha": 63.67, "beta": 66.5, "gamma": 69.41}, "sites": [["C", "2i", 0.1076, 0.3259, 0.1357], ["C", "2i", 0.1141, 0.5344, 0.7967], ["H", "2i", 0.0044, 0.2574, 0.9573], ["H", "2i", 0.1147, 0.1686, 0.239], ["H", "2i", 0.1224, 0.5244, 0.6635], ["H", "2i", 0.256, 0.3782, 0.1155], ["H", "2i", 0.2638, 0.588, 0.7719], ["H", "2i", 0.2857, 0.2305, 0.9021], ["N", "2i", 0.1291, 0.3224, 0.9462], ["I", "2i", 0.2725, 0.755, 0.1958], ["I", "2i", 0.27, 0.0764, 0.5896]], "relaxed_in": "r²SCAN+rVV10", "starting_structure": "a measured one from the Crystallography Open Database"}, "values": {"filled_shells": {"C 2p": {"electrons_per_atom": 2.8, "centre_eV": -6.32, "lower_mark_eV": -9.5, "upper_mark_eV": -4.7}, "H 1s": {"electrons_per_atom": 0.6, "centre_eV": -6.7, "lower_mark_eV": -10.7, "upper_mark_eV": -4.7}, "N 2p": {"electrons_per_atom": 3.3, "centre_eV": -8.45, "lower_mark_eV": -10.9, "upper_mark_eV": -4.9}, "I 5p": {"electrons_per_atom": 5.3, "centre_eV": -1.29, "lower_mark_eV": -3.2, "upper_mark_eV": -0.4}}, "shares_within_0.3_eV_of_the_valence_band_top_percent": {"I 5p": 98, "the rest": 1}, "shares_within_0.3_eV_of_the_conduction_band_bottom_percent": {"I 5p": 93, "H 1s": 1, "the rest": 5}, "shares_of_the_highest_filled_state_percent": {"I 5p": 99, "the rest": 1}, "shares_of_the_lowest_empty_state_percent": {"I 5p": 91, "H 1s": 2, "C 2p": 1, "the rest": 6}}, "ground_state": {"method": "r²SCAN+rVV10", "program": "our DFT code", "energy_above_hull_meV_per_atom": 91, "magnetic_order": "none"}, "notes_on_the_results": {"notes": ["What a shell has below the lowest energy that is counted, as in the 2s bands of N, O and F, is left out, so its count can be short. That limit may run through a band here, so the marks and centres of H 1s and N 2p may depend on it.", "The remaining notes are on the crystal's structure and ground state.", "In our tests on crystals of molecules, so narrow a gap in r²SCAN+rVV10 was typically 25 to 40% narrower than HSE06's, which may itself be too narrow."]}, "run_times": {"this_property": ["Our DFT code, r²SCAN+rVV10 single point with density of states (22 atoms, 80 k-points, 720-point k-mesh for the density of states): 2.0 min on 16 vCPUs (Intel Xeon)."]}}